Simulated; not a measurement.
{"what": "Modifying a surface, as before an etch: added O, on bare CoSi₂(111), ending in a Si–Co–Si trilayer", "coverage": "18 O atoms in the cell, which is 16.4 per nm², or 2 for each (1×1) cell of the unreconstructed face", "series": "The coverage changes, through 1, 4, 9, 14, 18 and 27 in the cell.", "method": "Plane-wave PAW DFT in our DFT code, with a smooth cutoff centred on 570 eV, a shifted 3×3 mesh, a dipole correction, and Gaussian smearing of 0.2 eV, extrapolated to zero. Slabs and gases were relaxed in r²SCAN+rVV10. RPBE and rev-vdW-DF2 are single points on the r²SCAN+rVV10 structures and lattice, and of those only rev-vdW-DF2 has dispersion. The cell keeps the untreated lattice, so a modified layer can be strained. Energies have no zero-point, thermal or spin–orbit terms, and none is a barrier. Each slab's energy had a search for lower electronic states, spin-polarised ones included. Each gas is the lowest of a few shapes, in each functional's own lowest spin, which needn't be the measured ground state.", "starting_surface": "Co₂₇Si₅₄, over 109.8 Å². The slab was cut from the bulk crystal, with 3 Si–Co–Si trilayers. The lowest is held at the bulk's places.", "search": "Basin hopping with short anneals, on the learned potentials PET-MAD-XS and PET-MAD-S (1.6), which have no spin, tried 28,373 structures, with the added atoms on the surface, in its bonds and beneath it. From the lowest, 200 more were tried on another learned potential. The lowest structures at a neighbouring coverage (after a further search) and with other added elements were also tried here, first on a learned potential. The structure shown was missed by this coverage's own search, and found by a further search from a neighbouring coverage's lowest. The surface's own atoms could move, but none was added or lost. A structure didn't count if a molecule had come off, if two like added atoms had bonded, if one lay among the held atoms, or if it stood over 6 Å above the starting top. DFT calculated 27 of them and relaxed 13, with PET-MAD-S choosing the optimiser's steps. DFT ranked them without spin, apart from the few that had a search for lower states, and then tried 23 of the others again with spin. The lowest in this cell needn't be the real surface's form, nor one that it can reach.", "known_errors": "This surface's values haven't been checked against measurements. On elemental metals, r²SCAN+rVV10 overbound 14 measured adatoms by a mean 12% of their bonds (0.41 eV), and RPBE erred by 5%. Against nine measured enthalpies of reactions among main-group gases, the bare electronic energies were off by a mean 2% (0.16 eV) in r²SCAN+rVV10, 8% in RPBE, 5% in rev-vdW-DF2 and 2% in HSE06. Against four of tungsten's fluorides, which also lack spin–orbit coupling, r²SCAN+rVV10 overbound by a mean 7% (0.9 eV). Removal energies haven't been checked against measurements, and aren't etch rates. They can jump by several eV between coverages, with how well the hole heals. Of about 1,600 whose remaining atoms another calculation also reached, a fifth were over 10% lower with the rest in its lowest known form. RPBE's removal energies can be far below the others'. In one test each on Si, TiN and HfO₂, relaxing the slabs in RPBE at its own volume raised them by 1, 5 and 19% (up to 0.65 eV), which closed under a fifth of that difference. A second search, twice as hard and from another seed, ended over 0.05 eV a cell above or below the first in 3 of 78 plain overlayers, and in 33 of 76 rebuilt layers. Those 33 differed by a median 3% of the mean reaction energy (0.04 eV), and four by over 10%. On the same structures and one k-point, VASP differed from our DFT code by a mean 0.7% in both 173 reaction energies (0.01 eV) and 100 removal energies (0.03 eV). Lower structures can still have been missed. A rebuilt layer's shift of levels depends on the structure that its search ended in, which all the methods share. In 76 such layers a second search moved it by a mean 22% (0.24 eV) in r²SCAN+rVV10, and by up to 2 eV, with a change of sign. It moved 78 plain overlayers' shifts by a mean 4%, and seven of those by 0.05 to 0.5 eV. ", "doubts": ["Some of these results are doubtful; see the notes after them."], "lowest_structure_in_r²SCAN+rVV10": "Back bonds broken in the cell: 34. Added atoms that lie beneath a neighbour: 5. Atoms other than H, N, O, S and halogens that lie over 1.2 Å from the starting places that they best match: 7 Co (up to 5.8 Å) and 9 Si (up to 3.7 Å; 3 lifted by over 1.5 Å, and at most 2.6). With so many moved, another matching of the atoms could give far fewer broken and new bonds. New bonds among the surface's own atoms: 32 Co–Si, 2 Si–Si and 1 Co–Co.", "reaction_energies_eV (negative is downhill)": [{"reaction": "1/2 O₂(g) → O(surface)", "mean_from_the_starting_surface": {"r²SCAN+rVV10": -4.26, "RPBE": -3.58, "rev-vdW-DF2": -4.0}, "methods_on_its_sign": "they agree", "mean_from_14_to_18_in_the_cell": {"r²SCAN+rVV10": -4.66, "RPBE": -3.97, "rev-vdW-DF2": -4.41}}, {"reaction": "O(g) → O(surface)", "mean_from_the_starting_surface": {"r²SCAN+rVV10": -7.09, "RPBE": -6.47, "rev-vdW-DF2": -7.08}, "methods_on_its_sign": "they agree"}, {"reaction": "H₂O(g) → O(surface) + H₂(g)", "mean_from_the_starting_surface": {"r²SCAN+rVV10": -1.77, "RPBE": -1.22, "rev-vdW-DF2": -1.58}, "methods_on_its_sign": "they agree"}], "taking_off_an_atom": {"about": "The energy to take one atom of the surface into the gas, alone or with ligands from within 5 Å. PET-MAD-S ranked up to 12 unlike atoms that have enough within that reach, mostly with only their own and the nearest others, and DFT relaxed what the easiest of those left behind. That had no further search, so each value is an upper bound on its reaction's energy in this cell. A lone atom was taken from a modified site. Bonds and moves are net changes, since a like atom can drop into the hole. Only these products were tried.", "from_this_surface": [{"leaves_as": "CoO(g)", "its_unpaired_electrons_in_r²SCAN+rVV10": 3, "energy_eV": {"r²SCAN+rVV10": 8.99, "RPBE": 7.56, "rev-vdW-DF2": 8.54}, "methods_on_the_sign": "they agree", "bonds_cut": {"Co–Si": 7, "Si–O": 2}, "net_bonds_gained_by_the_rest": {"Si–Si": 2, "Si–O": 1, "Co–Si": -2}, "its_ligands": "It had none of its 1 ligand, and took 1 from other atoms.", "atoms_tried": 6, "largest_move_of_the_rest_Å": 0.81, "doubts": ["Some of these results are doubtful; see the notes after them."], "notes_on_the_results": {"doubts": ["It's magnetic in r²SCAN+rVV10 (1.9 μB over all atoms) but hardly or not at all in RPBE, so that may be r²SCAN's known excess of magnetism."]}}, {"leaves_as": "SiO(g)", "its_unpaired_electrons_in_r²SCAN+rVV10": 0, "energy_eV": {"r²SCAN+rVV10": 5.55, "RPBE": 3.86, "rev-vdW-DF2": 4.6}, "methods_on_the_sign": "they agree", "bonds_cut": {"Co–Si": 2, "Si–O": 2}, "net_bonds_gained_by_the_rest": {"Si–Si": 1, "Si–O": 1, "Co–Si": -3}, "its_ligands": "It had 1 of its 1 ligand already.", "atoms_tried": 10, "largest_move_of_the_rest_Å": 1.06, "doubts": ["Some of these results are doubtful; see the notes after them."], "notes_on_the_results": {"doubts": ["It's magnetic in r²SCAN+rVV10 (2.4 μB over all atoms) but hardly or not at all in RPBE, so that may be r²SCAN's known excess of magnetism."]}}], "from_the_starting_surface": [{"leaves_as": "Co(g)", "its_unpaired_electrons_in_r²SCAN+rVV10": 3, "energy_eV": {"r²SCAN+rVV10": 6.18, "RPBE": 5.77, "rev-vdW-DF2": 6.63}, "methods_on_the_sign": "they agree", "bonds_cut": {"Co–Si": 7}, "atoms_tried": 1, "largest_move_of_the_rest_Å": 0.15}]}, "the_modified_layer": {"about": "All in r²SCAN+rVV10, as means over each group. For the surface's own atoms, two numbers are the values before and after the modification. Bonds are judged by distance. A back bond joins two of the starting surface's atoms, other than H and terminal groups, and counts as broken once it's 25% longer or another atom has gone into it. ICOHP (more negative for a stronger covalent bond, and not a bond energy) and the bond order ICOBI come from our DFT code's own, still provisional projection, and compare only between bonds of the same elements. Bader's charges are left out where their basins are in doubt. Löwdin's depend on the projection, and show only trends.", "added_atoms": [{"atoms": "13 O, bonded to 2 Si", "height_over_those_Å": 0.56, "Bader_charge_e": -1.67, "Löwdin_charge_e": -0.8, "O–Si": {"length_Å": 1.621, "range_Å": [1.58, 1.66], "ICOHP_eV": -8.8, "ICOBI": 0.75}}, {"atoms": "5 O, bonded to 2 Si, with at least one of those over 0.6 Å above it", "height_over_those_Å": -0.28, "Bader_charge_e": -1.7, "Löwdin_charge_e": -0.81, "O–Si": {"length_Å": 1.637, "range_Å": [1.61, 1.67], "ICOHP_eV": -8.5, "ICOBI": 0.72}}], "lowest_and_highest_added_atom_over_the_starting_top_Å": [-0.15, 3.41], "mean_distance_to_the_nearest_like_added_atom_Å": {"O": 2.56}, "the_surface's_atoms": [{"atoms": "3 Si, bonded to 1 O of the added atoms", "rise_Å": 0.19, "Bader_charge_e": [0.57, 1.26], "change_of_Löwdin_charge_e": 0.46, "back_bonds_an_atom": {"before": 4.0, "kept": 2.7, "broken": 1.3, "new": {"Si": 0.7, "Co": 0.3}}, "kept_back_bonds": {"to": "Co", "length_Å": [2.302, 2.311], "ICOHP_eV": [-1.79, -2.26], "ICOBI": [0.278, 0.384]}}, {"atoms": "2 Si, bonded to 2 O of the added atoms", "rise_Å": 0.48, "Bader_charge_e": [0.41, 2.04], "change_of_Löwdin_charge_e": 1.07, "back_bonds_an_atom": {"before": 3.0, "kept": 1.5, "broken": 1.5}, "kept_back_bonds": {"to": "Co", "length_Å": [2.263, 2.208], "ICOHP_eV": [-2.44, -3.04], "ICOBI": [0.439, 0.503]}}, {"atoms": "3 Si, bonded to 3 O of the added atoms", "rise_Å": 1.13, "Bader_charge_e": [0.41, 2.59], "change_of_Löwdin_charge_e": 1.48, "back_bonds_an_atom": {"before": 3.0, "kept": 0.7, "broken": 2.3, "new": {"Si": 0.3}}, "kept_back_bonds": {"to": "Co", "length_Å": [2.265, 2.34], "ICOHP_eV": [-2.42, -2.65], "ICOBI": [0.437, 0.467]}}, {"atoms": "2 Si, bonded to 4 O of the added atoms", "rise_Å": 1.49, "Bader_charge_e": [0.41, 3.36], "change_of_Löwdin_charge_e": 1.95, "back_bonds_an_atom": {"before": 3.0, "kept": 0.0, "broken": 3.0}}, {"atoms": "3 lifted Si, bonded to 4 O of the added atoms", "rise_Å": 2.38, "Bader_charge_e": [0.46, 3.34], "change_of_Löwdin_charge_e": 1.91, "back_bonds_an_atom": {"before": 3.3, "kept": 0.0, "broken": 3.3, "new": {"Si": 0.7}}}], "broken_back_bonds_in_the_cell": 34, "the_cell's_net_and_summed_absolute_moments_μB": {"after": [1.74, 2.2]}}, "levels_eV": {"work_function_before_and_after": {"r²SCAN+rVV10": [5.33, 5.4], "RPBE": [5.05, 5.14], "rev-vdW-DF2": [5.3, 5.46]}, "its_change": {"r²SCAN+rVV10": 0.07, "RPBE": 0.09, "rev-vdW-DF2": 0.16}}, "other_structures": {"others_that_r²SCAN+rVV10_relaxed_to_within_0.01_to_0.2_eV_a_cell": 2, "some_with_other_sites_or_bonds (which needn't be the next lowest)": [{"r²SCAN+rVV10_energy_above_this_one_eV_a_cell": 0.44, "added_atoms": "11 O bonded to 2 Si; 6 O bonded to 2 Si, with at least one of those over 0.6 Å above it; 1 O bonded to 3 Si, with at least one of those over 0.6 Å above it. Broken bonds of the surface's own: 31. New ones: 28."}, {"r²SCAN+rVV10_energy_above_this_one_eV_a_cell": 1.75, "added_atoms": "13 O bonded to 2 Si; 5 O bonded to 2 Si, with at least one of those over 0.6 Å above it. Broken bonds of the surface's own: 32. New ones: 24."}, {"r²SCAN+rVV10_energy_above_this_one_eV_a_cell": 2.08, "added_atoms": "14 O bonded to 2 Si; 3 O bonded to 2 Si, with at least one of those over 0.6 Å above it; 1 O bonded to 3 Si. Broken bonds of the surface's own: 36. New ones: 28."}]}, "structure": {"about": "Relaxed in r²SCAN+rVV10, in Cartesian Å, and without its 37 deepest atoms.", "cell": [[11.259, 0.0, 0.0], [-5.629, 9.75, 0.0], [0.0, 0.0, 27.0]], "added": ["O -1.94 9.08 13.00", "O 5.87 0.65 12.09", "O 1.22 3.23 12.03", "O 0.26 7.79 11.88", "O 3.66 4.08 11.70", "O -3.95 7.87 11.69", "O 5.71 5.76 11.66", "O 1.74 0.72 11.57", "O 6.13 3.20 11.42", "O 1.70 5.72 11.35", "O 8.15 1.51 11.16", "O -0.55 1.63 10.92", "O -1.73 9.17 10.65", "O 7.79 5.84 10.11", "O 9.13 3.61 9.99", "O 5.60 7.45 9.71", "O 6.13 1.37 9.56", "O 4.91 4.57 9.44"], "others": ["Si -0.68 9.10 11.95", "Si -3.01 9.16 11.73", "Si 6.56 1.70 11.08", "Si 5.10 4.39 11.07", "Si 2.16 4.16 11.06", "Si 1.02 2.03 10.92", "Si 6.62 6.75 10.77", "Si 0.55 6.66 10.74", "Si 9.34 1.99 10.16", "Si -2.19 5.14 9.38", "Co 1.81 3.11 9.00", "Co -0.30 6.39 8.83", "Si 1.78 7.60 8.42", "Si 3.70 4.13 8.42", "Si 5.39 8.25 8.31", "Si 0.05 4.24 8.27", "Si 9.59 0.57 8.25", "Si 5.31 0.90 8.25", "Si -1.95 7.73 8.21", "Si 1.89 1.02 8.21", "Co 1.90 5.39 7.47", "Co -3.78 8.68 7.35", "Co 0.01 8.65 7.32", "Co 3.77 2.16 7.31", "Co -0.03 2.16 7.27", "Co -1.89 5.40 7.23", "Si 3.74 6.62 6.90", "Si 1.95 9.72 6.70", "Si 7.47 6.45 6.66", "Si 9.31 3.24 6.65", "Si 1.87 3.23 6.57", "Si 5.69 3.26 6.56", "Si -0.01 6.48 6.53", "Si -1.91 9.73 6.50", "Si 0.02 0.04 6.38", "Co 5.59 7.58 6.06", "Co 3.76 4.40 6.01", "Co 9.37 1.11 5.96", "Co 5.66 1.06 5.95", "Co 1.88 7.53 5.90", "Co 7.51 4.31 5.89", "Co 0.00 4.31 5.88", "Co -1.90 7.59 5.85", "Co 1.88 1.08 5.84"]}, "notes_on_the_results": {"doubts": ["It's magnetic in r²SCAN+rVV10 (2.2 μB over all atoms) but hardly or not at all in rev-vdW-DF2, so that may be r²SCAN's known excess of magnetism.", "In r²SCAN+rVV10 the work function of the slab's held back has moved by -0.27 eV (5%), so the slab is thin for this layer."]}, "run_times": ["r²SCAN+rVV10 relaxation of the starting surface in our DFT code, with other functionals' single points (81 atoms): 1,165 s on 16 vCPUs (AMD EPYC).", "r²SCAN+rVV10 relaxations of a gas in our DFT code, with other functionals' single points, 7 runs (1 to 3 atoms): 29 to 3,318 s each on 8 vCPUs (AMD EPYC).", "relaxations with the treatment undone, on the learned potential PET-MAD-S (1.6): 28 s on 32 vCPUs (Intel Xeon 6975P-C).", "r²SCAN+rVV10 relaxations of the surfaces that products leave behind, in our DFT code, with other functionals' single points, 2 runs (80 to 97 atoms): 651 to 4,248 s each on 32 vCPUs (Intel Xeon, Intel Xeon 6975P-C).", "basin hopping on the learned potentials PET-MAD-XS and PET-MAD-S (1.6), 6 runs (99 atoms): 2,378 to 3,844 s each on 16 vCPUs (AMD EPYC, Intel Xeon).", "random changes to structures, with no calculation: 7 s on 4 vCPUs (Intel Xeon).", "relaxations with a learned potential, and not DFT, 6 runs (99 atoms): 2 to 28 s each on one shared H100.", "r²SCAN+rVV10 relaxations of a coverage's candidates in our DFT code, with other functionals' single points, 7 runs (99 atoms): 1,033 to 5,734 s each on 32 vCPUs (AMD EPYC, AMD EPYC 9755, Intel Xeon, Intel Xeon 6975P-C)."]}